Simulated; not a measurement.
{"material": "amorphous SiO₂/largely crystalline HfO₂ with an oxide layer of 75% Rb and 25% Ta", "family": "dipole layers between amorphous silica and largely crystalline hafnia", "design": {"dopant": "Ta", "codopant": "Rb", "share": 75}, "added_cations_1e14_per_cm2": {"Rb": 5.44, "Ta": 1.81}, "method": "Learned potentials made this structure. NEP89 quenched the two films, and PET-MAD relaxed them, and then, with every mass set to 25 u, melted the middle of the stack at 5000 K, held it at 3200 K for 4.5 ps, cooled it to 1400 K in 9 ps and then to 100 K, and relaxed it. r²SCAN at 500 eV (PAW, Γ point, dipole correction) then relaxed it for up to 12 steps, towards 0.12 eV/Å. Atoms tagged 0 stayed where the potentials put them, and those tagged 2 moved as one body. The undoped stacks' and crystalline oxides' values were calculated beforehand in the DFT code, with the same PAW files. A threshold shift is the vacuum step of a blank, which is the same stack with a layer of HfO₂, less this stack's.", "check_against_measurements": "This method missed its check: for six elements, differences between mean shifts were 0.32 V off, where 0.25 was allowed and predicting no change gives 0.44. That supports a large change's direction, and not its size. The other quantities are unchecked. No measured shift was compared for Rb.", "limits": "There is no silicon channel, gate metal or fixed charge, and the layer was put at the interface by hand. The potentials have no explicit long-range electrostatics. PET-MAD's energies favour large dipoles more than r²SCAN's do, so it probably exaggerates differences between layers. The slab's free faces can set its gap. The melt's height is fixed by an assumed volume for each oxide, which the added thickness mostly repeats.", "note": "This is one small glass. Its step scatters from glass to glass by 0.6 to 1.2 V, depending on the layer, so only the mean of many is a prediction. A state's shares are as the DFT code divides it among the atoms, and another division would give other shares.", "zero_of_the_shifts": "The blank only adds HfO₂ to HfO₂, which should shift nothing, yet its vacuum step lies 0.26 ± 0.05 V from that of the stack with no layer, for an unknown cause. So the zero of these shifts is unsure by about that much, and those from the blank were mostly more negative than the measured ones.", "threshold_shift_of_all_cells_V": {"mean": -1.514, "standard_error": 0.102, "cells": 122, "mean_from_the_stack_with_no_layer": -1.242}, "r2SCAN": {"vacuum_step_hafnia_less_silica_eV": 3.03, "slab_gap_eV": 0.677, "highest_filled_state_shares": {"O": 0.92, "Si": 0.0, "Hf": 0.05, "Rb": 0.03, "Ta": 0.0}, "lowest_empty_state_shares": {"O": 0.66, "Si": 0.3, "Hf": 0.0, "Rb": 0.03, "Ta": 0.0}, "threshold_shift_V": -3.914, "largest_force_left_eV_per_angstrom": 0.286, "dopants": {"Rb": {"effective_coordination_number": 4.25, "oxygen_bond_angstrom": 2.784, "share_of_its_oxygens_on_Si": 0.17, "share_of_its_oxygens_on_Hf": 0.67}, "Ta": {"effective_coordination_number": 4.05, "oxygen_bond_angstrom": 1.868, "share_of_its_oxygens_on_Si": 0.0, "share_of_its_oxygens_on_Hf": 0.62}}, "Si_O_Si_bridges": 48, "oxygens_on_one_Si": 0, "O_O_bonds": 0}, "structure_from_the_learned_potentials": {"cell_angstrom": [10.5, 10.5, 30.0], "elements": "O Si O O O O Si O O O Si O O Si O O Si Si Si O O Si O O O Si Si O Si O O O Si O O Si Si O O Si O Si O Si O O O O Si Si O O Si O O Si O O Si O O O O O O O Si O O O Si O O O Hf O O O O O Hf O O Hf O O Hf O O O Hf O O O Hf O O O Hf O Hf O O O O O O O O O O O Hf O O Hf Hf Hf O O Hf O O Hf Hf Hf Hf Hf Hf Hf O O O Hf Hf Hf O O O O O O Hf O O Rb O Ta Rb O O Ta O Rb Rb O O O Rb Rb", "tags": "0100100010110011011101001011001101001001100010000001001000010111011011111122122211121122122121122121112221121222221121222221212221111111211112121111111111111111", "positions_angstrom": [[7.891, 5.193, 6.594], [9.328, 1.784, 10.67], [6.822, 0.282, 8.324], [1.609, 0.13, 8.275], [1.862, 1.578, 10.573], [0.536, 1.276, 6.153], [8.693, 3.921, 7.259], [8.406, 7.182, 8.296], [3.496, 8.99, 12.272], [0.491, 7.145, 8.188], [8.827, 4.686, 10.354], [7.804, 1.702, 10.155], [2.058, 3.404, 5.645], [9.74, 7.282, 9.234], [9.683, 6.091, 10.393], [7.072, 8.941, 10.206], [4.563, 2.6, 8.533], [2.355, 7.98, 11.684], [3.295, 5.102, 11.716], [7.305, 5.019, 10.878], [5.439, 8.671, 8.028], [9.96, 9.342, 11.478], [3.94, 5.146, 5.506], [1.858, 6.798, 5.915], [2.525, 6.442, 12.355], [4.308, 0.776, 6.204], [6.029, 6.005, 11.142], [0.897, 8.688, 11.973], [6.03, 9.64, 9.178], [7.02, 7.79, 6.122], [5.992, 9.746, 12.471], [3.926, 1.088, 12.175], [7.302, 1.797, 8.59], [9.828, 8.728, 9.978], [4.41, 7.724, 5.76], [0.564, 7.515, 6.592], [7.096, 8.716, 11.806], [9.622, 7.086, 5.964], [4.414, 2.258, 5.456], [3.169, 2.229, 11.282], [9.817, 0.499, 11.589], [1.221, 1.483, 9.077], [6.127, 2.892, 8.631], [3.434, 6.524, 6.242], [4.908, 5.193, 12.019], [3.928, 3.719, 7.578], [5.436, 10.142, 5.847], [4.317, 1.161, 7.796], [8.194, 6.815, 6.715], [3.628, 3.622, 5.99], [8.135, 2.38, 7.306], [5.017, 3.592, 15.432], [0.884, 2.815, 6.574], [3.536, 6.479, 7.852], [10.137, 1.56, 9.306], [1.424, 10.497, 6.653], [8.848, 4.271, 8.819], [2.868, 0.084, 5.916], [5.616, 8.594, 6.411], [9.43, 3.376, 11.209], [0.703, 9.109, 6.334], [5.227, 6.627, 9.883], [2.814, 3.595, 12.15], [4.816, 10.144, 10.16], [10.112, 3.799, 6.485], [4.103, 2.666, 10.064], [3.64, 6.577, 9.415], [1.507, 2.741, 8.09], [3.05, 5.234, 10.123], [8.633, 8.854, 12.329], [4.546, 10.13, 11.762], [2.768, 7.784, 10.111], [4.882, 3.714, 18.757], [6.578, 6.161, 20.849], [10.077, 0.649, 23.015], [8.33, 10.033, 22.728], [10.042, 0.91, 20.872], [6.578, 9.711, 24.54], [8.328, 7.309, 22.536], [8.325, 2.06, 22.529], [10.09, 4.819, 19.378], [10.108, 8.704, 20.648], [6.647, 10.101, 17.01], [4.826, 8.563, 24.117], [10.094, 6.144, 20.942], [6.754, 5.044, 17.113], [1.326, 8.565, 24.121], [1.326, 4.786, 22.731], [6.548, 8.647, 20.544], [4.826, 10.034, 22.725], [8.326, 3.31, 24.115], [4.85, 6.183, 18.836], [8.327, 4.784, 22.728], [1.23, 3.587, 18.819], [8.306, 7.597, 20.414], [3.078, 2.018, 24.484], [3.081, 7.269, 24.493], [0.914, 8.166, 15.39], [6.577, 5.898, 23.019], [3.074, 3.391, 20.57], [9.931, 10.204, 19.187], [3.13, 0.894, 20.868], [4.824, 4.786, 22.729], [6.573, 7.27, 24.488], [6.576, 2.018, 24.482], [3.075, 6.16, 20.849], [1.344, 0.742, 19.013], [4.823, 7.31, 22.533], [2.946, 8.672, 20.45], [4.824, 2.06, 22.528], [10.073, 2.017, 24.487], [1.326, 10.035, 22.728], [3.076, 0.649, 23.013], [1.323, 7.312, 22.538], [10.168, 10.446, 16.958], [8.293, 2.287, 20.438], [8.328, 8.562, 24.119], [3.032, 4.888, 19.16], [3.075, 9.711, 24.541], [1.323, 2.062, 22.531], [4.825, 3.31, 24.114], [10.078, 9.709, 24.544], [10.074, 7.267, 24.497], [1.268, 7.498, 20.403], [10.076, 5.9, 23.022], [1.336, 2.24, 20.4], [1.325, 3.313, 24.117], [6.578, 0.647, 23.013], [3.075, 5.901, 23.021], [6.554, 10.109, 18.904], [8.452, 6.188, 18.969], [10.1, 3.413, 20.795], [6.55, 0.94, 20.845], [6.676, 4.911, 19.173], [4.821, 7.553, 20.328], [4.874, 2.318, 20.376], [6.576, 4.459, 24.542], [6.595, 3.457, 20.636], [8.36, 8.927, 18.845], [8.426, 3.674, 18.871], [1.257, 6.075, 18.975], [10.076, 4.458, 24.544], [3.211, 10.209, 19.132], [3.074, 4.459, 24.544], [4.776, 0.988, 18.844], [7.011, 4.781, 14.015], [5.026, 6.421, 15.298], [4.931, 5.061, 16.507], [7.992, 7.703, 16.523], [0.966, 8.61, 18.516], [4.782, 8.926, 18.782], [1.102, 9.305, 16.787], [2.792, 10.1, 16.961], [2.858, 2.266, 16.631], [4.78, 9.099, 15.449], [3.094, 4.969, 17.111], [8.316, 0.964, 18.927], [6.612, 7.189, 12.101], [7.587, 2.078, 16.55], [1.619, 5.704, 15.062]]}, "structure_after_r2SCAN": {"cell_angstrom": [10.5, 10.5, 30.0], "elements": "O Si O O O O Si O O O Si O O Si O O Si Si Si O O Si O O O Si Si O Si O O O Si O O Si Si O O Si O Si O Si O O O O Si Si O O Si O O Si O O Si O O O O O O O Si O O O Si O O O Hf O O O O O Hf O O Hf O O Hf O O O Hf O O O Hf O O O Hf O Hf O O O O O O O O O O O Hf O O Hf Hf Hf O O Hf O O Hf Hf Hf Hf Hf Hf Hf O O O Hf Hf Hf O O O O O O Hf O O Rb O Ta Rb O O Ta O Rb Rb O O O Rb Rb", "tags": "0100100010110011011101001011001101001001100010000001001000010111011011111122122211121122122121122121112221121222221121222221212221111111211112121111111111111111", "positions_angstrom": [[7.891, 5.193, 6.594], [9.346, 1.791, 10.657], [6.822, 0.282, 8.324], [1.609, 0.13, 8.275], [1.86, 1.565, 10.564], [0.536, 1.276, 6.153], [8.693, 3.921, 7.259], [8.406, 7.182, 8.296], [3.514, 9.014, 12.228], [0.491, 7.145, 8.188], [8.832, 4.691, 10.368], [7.818, 1.724, 10.141], [2.058, 3.404, 5.645], [9.74, 7.282, 9.234], [9.702, 6.088, 10.373], [7.075, 8.935, 10.187], [4.563, 2.6, 8.533], [2.378, 7.991, 11.671], [3.284, 5.114, 11.792], [7.318, 5.015, 10.882], [5.439, 8.671, 8.028], [9.973, 9.338, 11.463], [3.94, 5.146, 5.506], [1.858, 6.798, 5.915], [2.531, 6.481, 12.352], [4.308, 0.776, 6.204], [6.037, 5.982, 11.197], [0.922, 8.716, 11.928], [6.03, 9.64, 9.178], [7.02, 7.79, 6.122], [6.042, 9.819, 12.428], [3.98, 1.124, 12.147], [7.302, 1.797, 8.59], [9.834, 8.734, 9.95], [4.41, 7.724, 5.76], [0.564, 7.515, 6.592], [7.102, 8.724, 11.804], [9.622, 7.086, 5.964], [4.414, 2.258, 5.456], [3.16, 2.234, 11.277], [9.822, 0.5, 11.556], [1.221, 1.483, 9.077], [6.127, 2.892, 8.631], [3.434, 6.524, 6.242], [4.909, 5.164, 12.047], [3.928, 3.719, 7.578], [5.436, 10.142, 5.847], [4.317, 1.161, 7.796], [8.194, 6.815, 6.715], [3.628, 3.622, 5.99], [8.135, 2.38, 7.306], [3.913, 1.882, 15.568], [0.884, 2.815, 6.574], [3.536, 6.479, 7.852], [10.133, 1.554, 9.272], [1.424, 10.497, 6.653], [8.848, 4.271, 8.819], [2.868, 0.084, 5.916], [5.616, 8.594, 6.411], [9.474, 3.373, 11.175], [0.703, 9.109, 6.334], [5.242, 6.562, 9.892], [2.801, 3.578, 12.135], [4.822, 10.16, 10.145], [10.112, 3.799, 6.485], [4.084, 2.662, 10.043], [3.652, 6.544, 9.44], [1.507, 2.741, 8.09], [3.05, 5.225, 10.171], [8.645, 8.857, 12.287], [4.574, 10.144, 11.766], [2.789, 7.78, 10.09], [3.744, 2.528, 18.621], [5.412, 4.988, 20.822], [8.911, -0.513, 23.018], [7.163, 8.87, 22.731], [8.885, -0.243, 20.865], [5.411, 8.548, 24.542], [7.162, 6.147, 22.538], [7.159, 0.897, 22.531], [8.915, 3.637, 19.382], [8.959, 7.549, 20.688], [5.52, 8.767, 17.028], [3.66, 7.401, 24.12], [8.914, 4.984, 20.922], [5.5, 3.93, 17.01], [0.16, 7.403, 24.123], [0.159, 3.624, 22.733], [5.393, 7.467, 20.533], [3.66, 8.871, 22.728], [7.16, 2.148, 24.117], [3.634, 5.005, 18.855], [7.161, 3.622, 22.731], [0.038, 2.39, 18.817], [7.158, 6.407, 20.425], [1.912, 0.856, 24.487], [1.915, 6.107, 24.496], [-0.313, 6.902, 15.407], [5.41, 4.736, 23.022], [1.938, 2.226, 20.516], [8.788, 9.022, 19.233], [1.971, -0.262, 20.854], [3.658, 3.623, 22.732], [5.407, 6.108, 24.49], [5.409, 0.856, 24.485], [1.898, 4.99, 20.842], [0.187, -0.439, 19.008], [3.656, 6.148, 22.536], [1.757, 7.508, 20.455], [3.658, 0.897, 22.531], [8.907, 0.854, 24.49], [0.16, 8.872, 22.73], [1.91, -0.513, 23.016], [0.157, 6.15, 22.541], [9.054, 9.301, 16.875], [7.116, 1.12, 20.434], [7.162, 7.4, 24.122], [1.861, 3.721, 19.152], [1.909, 8.549, 24.543], [0.157, 0.899, 22.533], [3.659, 2.148, 24.117], [8.912, 8.547, 24.546], [8.908, 6.105, 24.499], [0.102, 6.317, 20.422], [8.91, 4.738, 23.025], [0.167, 1.068, 20.413], [0.158, 2.15, 24.119], [5.412, -0.515, 23.015], [1.909, 4.738, 23.024], [5.411, 8.898, 18.934], [7.279, 5.01, 18.94], [8.921, 2.249, 20.795], [5.392, -0.218, 20.832], [5.508, 3.759, 19.136], [3.645, 6.362, 20.36], [3.722, 1.139, 20.359], [5.409, 3.296, 24.545], [5.409, 2.306, 20.582], [7.242, 7.737, 18.867], [7.248, 2.494, 18.831], [0.101, 4.891, 18.957], [8.91, 3.295, 24.547], [2.058, 9.042, 19.156], [1.908, 3.296, 24.547], [3.634, -0.209, 18.845], [5.62, 3.105, 13.947], [3.598, 4.594, 15.007], [3.724, 3.441, 16.481], [7.112, 6.53, 16.546], [-0.251, 7.422, 18.523], [3.607, 7.734, 18.812], [-0.081, 8.082, 16.786], [1.622, 8.842, 16.953], [1.183, 0.994, 16.658], [3.623, 7.191, 16.164], [1.898, 3.666, 17.055], [7.163, -0.229, 18.937], [6.574, 7.222, 12.092], [6.5, 0.706, 16.546], [0.806, 4.622, 14.896]]}, "run_times": ["melt and quench of 2 cells with the learned potential PET-MAD, 64 runs (160 atoms): 2,483 to 6,581 s each on 4 vCPUs (AMD EPYC, Intel Xeon).", "r²SCAN relaxation, 122 runs (160 atoms): 119 to 1,539 s each on 16 vCPUs (AMD EPYC, Intel Xeon).", "HSE06 single point, 3 runs (160 atoms): 380 to 467 s each on 16 vCPUs (AMD EPYC)."]}